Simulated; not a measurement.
{"formula": "K2BaHgSb2", "space_group": "Pmc2_1", "property": "Bader charges", "method": {"name": "r²SCAN+rVV10, with Bader's analysis of the density", "program": "our DFT code", "known_error": "In our tests on over 100 crystals, our DFT code's and VASP's mean charges of an element differed by 0.01 e in the median, and by about 0.3 e at most, in perchlorates, where our DFT code's match a calculation with all the electrons."}, "notes": ["Sites are numbered by element in the order of the structure's list, and are given only where an element's atoms differ by 0.05 e or more.", "A Bader charge is not an oxidation state: in a salt it's usually smaller, and in an alloy it also counts how the atoms share the space.", "Our own script averages the atoms' charges, and gives any maximum of the density on a bond between two like atoms of a non-metal or metalloid to those atoms.", "The values leave out spin–orbit coupling.", "The remaining notes are on the crystal's structure and ground state.", "With spin–orbit coupling a gap in r²SCAN+rVV10 is usually too narrow, so it needn't be nearer the real one than the gap without."], "caution": "The crystal's structure or ground state is in some doubt; see the notes after the results.", "values": {"mean_charges_e": {"K": 0.73, "Ba": 1.29, "Hg": -0.31, "Sb": -1.22}, "charges_of_unlike_sites_e": {"Sb1": -1.12, "Sb2": -1.31}, "mean_basin_volumes_Å3": {"K": 24.1, "Ba": 29.4, "Hg": 32.2, "Sb": 50.3}}, "structure": {"cell": {"a": 5.013, "b": 9.794, "c": 8.574}, "sites": [["K", "2a", 0, 0.1619, 0], ["K", "2b", 0.5, 0.0753, 0.3274], ["Ba", "2a", 0, 0.454, 0.3527], ["Hg", "2b", 0.5, 0.3226, 0.6898], ["Sb", "2a", 0, 0.1776, 0.6094], ["Sb", "2b", 0.5, 0.384, 0.0684]], "relaxed_in": "r²SCAN+rVV10", "starting_structure": "a calculated one, made by putting other elements into a structure from the Materials Project or the Crystallography Open Database and relaxing it with the learned potential PET-OMat"}, "ground_state": {"method": "r²SCAN+rVV10", "program": "our DFT code", "energy_above_hull_meV_per_atom": 0, "magnetic_order": "none"}, "notes_on_the_results": {"notes": ["The remaining notes are on the crystal's structure and ground state.", "In r²SCAN+rVV10, a gap as narrow as this crystal's is often half the real one, or less."]}, "run_times": {"this_property": ["Our DFT code, r²SCAN+rVV10 single point with Bader charges (12 atoms, 108 k-points): 43 s on 4 vCPUs (AMD EPYC)."]}}